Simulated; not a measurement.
{"formula": "La4NiGe2", "space_group": "P2_1/m", "property": "electric field gradients and quadrupole couplings", "method": {"name": "r²SCAN", "program": "our DFT code", "known_error": "In our tests on 74 crystals, 83 quadrupole couplings of various elements lay typically 10% from the measured ones, and within 25% four times in five, though small ones can be far off."}, "notes": ["The gradients are for atoms at rest. Vzz is the tensor's principal value of largest size. A coupling is the size of eQVzz/h, for the isotope's tabulated quadrupole moment Q (Stone, IAEA, INDC(NDS)-0833, 2021). A site's number counts its element's sites in the structure's order.", "The gradient at Ni is less sure than the known error says. In our repeats of gradients over 0.3 × 10²¹ V/m² that passed our other checks, our DFT code's and VASP's sizes differed by over a quarter at 17 of 48 sites of Ni and 12 of 44 of Ir, against 4% of all others."], "caution": "Some of these results are doubtful; see the notes after them.", "structure": {"cell": {"a": 6.641, "b": 6.916, "c": 8.927, "beta": 105.87}, "sites": [["La", "2e", 0.1678, 0.25, 0.0991], ["La", "2e", 0.7669, 0.25, 0.6255], ["La", "4f", 0.3054, 0.0028, 0.7435], ["Ni", "2e", 0.4437, 0.25, 0.3943], ["Ge", "2e", 0.1066, 0.25, 0.4322], ["Ge", "2e", 0.6785, 0.25, 0.9536]], "relaxed_in": "r²SCAN", "starting_structure": "a calculated one from the Alexandria database"}, "values": {"sites": {"La1": {"Vzz_1e21_V_per_m2": -4.0, "asymmetry": 0.59, "Vzz_axis": "at 31° to its shortest bond (to Ni)", "isotope": "139La", "quadrupole_coupling_size_MHz": 19.9, "highest_NQR_line_MHz": 4.11}, "La2": {"Vzz_1e21_V_per_m2": 17.0, "asymmetry": 0.71, "Vzz_axis": "towards a neighbouring Ni", "isotope": "139La", "quadrupole_coupling_size_MHz": 84.7, "highest_NQR_line_MHz": 17.2}, "La3": {"Vzz_1e21_V_per_m2": 16.4, "asymmetry": 0.17, "Vzz_axis": "at 16° to its shortest bond (to Ni)", "isotope": "139La", "quadrupole_coupling_size_MHz": 81.6, "highest_NQR_line_MHz": 17.4}, "Ni": {"Vzz_1e21_V_per_m2": 11.4, "asymmetry": 0.37, "isotope": "61Ni", "quadrupole_coupling_size_MHz": 44.7, "highest_NQR_line_MHz": 22.8}, "Ge1": {"Vzz_1e21_V_per_m2": 6.55, "asymmetry": 0.46, "isotope": "73Ge", "quadrupole_coupling_size_MHz": 31.1, "highest_NQR_line_MHz": 5.08}, "Ge2": {"Vzz_1e21_V_per_m2": -7.03, "asymmetry": 0.12, "isotope": "73Ge", "quadrupole_coupling_size_MHz": 33.3, "highest_NQR_line_MHz": 5.55}}}, "ground_state": {"method": "r²SCAN", "program": "our DFT code", "energy_above_hull_meV_per_atom": 89, "magnetic_order": "none"}, "notes_on_the_results": {"notes": ["At Ni, Ge1 and Ge2, a coarser mesh of k-points may change the gradient by up to a quarter, or by 0.04 × 10²¹ V/m² where it is small."]}, "run_times": {"this_property": ["Our DFT code, r²SCAN single point with electric field gradients, 2 runs (14 atoms): 34 s (480 k-points) and 52 s (240 k-points) on 16 vCPUs."]}}